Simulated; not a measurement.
{"formula": "Ni3PtSi4", "space_group": "Pmm2", "property": "relaxed structure and formation energy", "method": {"name": "r²SCAN", "program": "dft", "known_error": "On alloys and other crystals with few anions or none in our tests, it missed measured formation enthalpies by 0.05 eV per atom and volumes by 1.5% on average. Its competing phases and elements may have used one too. Put on one zero, their energies agreed within 0.13 meV per atom in nine of ten, but about one magnetic run in fifty ended in another state."}, "notes": ["A learned potential took the relaxation's first steps, and DFT finished it. No distortion of lower symmetry was looked for, except any that an order of spins or orbitals brings, so the crystal may be unstable against one.", "The values with spin–orbit coupling rest on a further run, with no atom moved. All the others leave it out.", "The hull is built from a list of measured and predicted phases of these elements, in the same method. Most of those were relaxed by a learned potential and then loosely by DFT, which in a few left the potential's cell as it was.", "In our tests the cohesive energies of 22 transition metals missed by 0.4 eV per atom on average, and a compound carries its elements' errors in proportion.", "The states at the Fermi level are averaged over about 0.1 eV.", "A label such as Ni1 counts that element's sites, in the structure's order.", "The formation energy is relative to ferromagnetic fcc Ni, fcc Pt and diamond Si."], "values": {"formation_energy_eV_per_atom": -0.429, "energy_above_hull_meV_per_atom": 104, "cohesive_energy_eV_per_atom": 5.22, "band_gap_eV": 0.0, "states_at_fermi_level_per_eV_per_atom": 0.25, "unenhanced_sommerfeld_coefficient_mJ_per_K2_per_mol_of_atoms": 0.58, "density_g_per_cm3": 8.24, "volume_Å3_per_atom": 12.18, "magnetic_order": "none", "formation_energy_with_spin_orbit_eV_per_atom": -0.423, "band_gap_with_spin_orbit_eV": 0.0, "states_at_fermi_level_with_spin_orbit_per_eV_per_atom": 0.25, "dimensions_of_bonding": 3, "is_polar": true, "nearest_neighbours_Å": {"Ni–Si": 2.33, "Pt–Si": 2.37}, "neighbours": {"Ni1": "6 Si (4 at 2.37, 1 at 2.38 and 1 at 2.39 Å) and 4 Ni at 2.70 Å", "Ni2": "6 Si at 2.33 to 2.46 Å, 2 Ni at 2.70 Å and 2 Pt at 2.79 Å", "Pt": "6 Si (1 at 2.37, 1 at 2.40 and 4 at 2.50 Å) and 4 Ni at 2.79 Å", "Si1": "6 Ni (4 at 2.37, 1 at 2.38 and 1 at 2.39 Å) and 4 Si at 2.65 Å", "Si2": "2 Pt at 2.37 and 2.40 Å, 4 Ni at 2.46 Å and 4 Si at 2.78 Å", "Si3": "4 Ni (1 at 2.33, 2 at 2.37 and 1 at 2.45 Å), 2 Pt at 2.50 Å and 5 Si (2 at 2.65, 2 at 2.78 and 1 at 2.86 Å)"}, "shortest_distances_of_other_pairs_Å": {"Pt–Pt": 3.32}, "lowest_mixture_of_other_formulas": [{"formula": "NiSi", "space_group": "Pnma", "share_of_atoms": 0.5, "formation_energy_eV_per_atom": -0.475, "structure_is_from": "the Materials Project"}, {"formula": "NiPtSi2", "space_group": "P2_1/m", "share_of_atoms": 0.5, "formation_energy_eV_per_atom": -0.589, "structure_is_by_analogy": true}], "energy_above_that_mixture_meV_per_atom": 104}, "structure": {"cell": {"a": 3.322, "b": 6.149, "c": 4.771}, "sites": [["Ni", "1a", 0, 0, 0], ["Ni", "2h", 0.5, 0.2373, 0.3245], ["Pt", "1b", 0, 0.5, 0.9993], ["Si", "1a", 0, 0, 0.5008], ["Si", "1b", 0, 0.5, 0.4958], ["Si", "2h", 0.5, 0.2327, 0.8119]], "relaxed_in": "r²SCAN", "before_relaxation": {"source": "a calculated one from the Open Quantum Materials Database", "space_group": "Pmm2", "cell": {"a": 3.385, "b": 6.085, "c": 4.822}, "sites": [["Ni", "1a", 0, 0, 0], ["Ni", "2h", 0.5, 0.2383, 0.3258], ["Pt", "1b", 0, 0.5, 0.9992], ["Si", "1a", 0, 0, 0.501], ["Si", "1b", 0, 0.5, 0.4957], ["Si", "2h", 0.5, 0.2333, 0.8127]]}}, "notes_on_the_results": {"notes": ["Another structure of this formula, one built by analogy with a form of Ni₃PtGe₄, in space group Pm, lies 96 meV per atom below the crystal. That structure has a formation energy of −0.524 eV per atom and 12.7 Å³ per atom, and is listed with 8 atoms in its primitive cell. On its own mesh of k-points, that structure's gap is zero in r²SCAN.", "No lower state came from starting with parallel spins."]}, "run_times": {"relaxation_and_ground_state": ["The learned potential PET-OMat, first guess at the structure, which DFT may not use (8 atoms): 9 s on 4 vCPUs (AMD EPYC).", "r²SCAN single point, 5 runs (8 atoms): from 12 s (96 k-points, spin-polarised) to 24 s (924 k-points) on 4 vCPUs, summing to 87 s.", "r²SCAN relaxation, 2 runs (8 atoms): 9 s (360 k-points, 6 steps) and 15 s (924 k-points, 7 steps) on 16 vCPUs (AMD EPYC).", "r²SCAN single point with band energies (8 atoms, 450 k-points, bands at 370 k-points): 10 s on 16 vCPUs (Intel Xeon).", "r²SCAN single point with density of states (8 atoms, 250 k-points, 2,000-point k-mesh for the density of states): 8 s on 16 vCPUs (AMD EPYC).", "r²SCAN+SOC single point with density of states (8 atoms, 250 k-points, 2,000-point k-mesh for the density of states): 36 s on 16 vCPUs (AMD EPYC).", "Together these used 27 vCPU-minutes."]}}